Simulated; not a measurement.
{"formula": "(C12H14N2)Cl2", "space_group": "P-1", "property": "spin–orbit splittings at the band edges", "method": {"name": "r²SCAN with spin–orbit coupling", "program": "dft", "known_error": "In our tests on 11 semiconductors with no atom heavier than tellurium, r²SCAN's split-off energies were typically 5% under the measured ones (in Carrier and Wei, arXiv:cond-mat/0403409), while its gaps are usually too narrow, and its spin splittings have had only one test against measurement (Sakano et al., arXiv:1205.3005)."}, "notes": ["The bands, and so the gap, were made self-consistent with spin–orbit coupling, with no atom moved.", "The crystal has an inversion, which with time reversal keeps every level twofold, so no band's spins are split.", "Coordinates of k are in the reciprocal axes of the conventional cell.", "The remaining notes are on the crystal's structure and ground state.", "In a crystal of molecules, the gap in r²SCAN+rVV10 was typically 35 to 45% narrower than by G₀W₀ in our tests."], "values": {"r²SCAN_gap_without_the_coupling_eV": 2.47, "r²SCAN_gap_with_the_coupling_eV": 2.46, "valence_top_at": "near k = (0.42, −0.04, 0.13)", "conduction_bottom_at": "zone-boundary point k = (0.5, 0, 0)", "valence_spin_splitting_meV": 0, "valence_spin_splitting_coefficient_α_eV_Å": 0, "conduction_spin_splitting_meV": 0, "conduction_spin_splitting_coefficient_α_eV_Å": 0}, "structure": {"cell": {"a": 5.078, "b": 7.188, "c": 8.353, "alpha": 94.29, "beta": 102.86, "gamma": 98.97}, "sites": [["C", "2i", 0.0192, 0.4273, 0.0565], ["C", "2i", 0.0488, 0.7255, 0.7037], ["C", "2i", 0.0963, 0.5858, 0.8082], ["C", "2i", 0.1174, 0.1468, 0.2603], ["C", "2i", 0.1711, 0.7403, 0.5584], ["C", "2i", 0.2266, 0.1635, 0.1247], ["H", "2i", 0.0099, 0.7411, 0.4471], ["H", "2i", 0.1616, 0.035, 0.3364], ["H", "2i", 0.2243, 0.4858, 0.781], ["H", "2i", 0.2669, 0.2958, 0.925], ["H", "2i", 0.2836, 0.6263, 0.5403], ["H", "2i", 0.311, 0.8763, 0.5751], ["H", "2i", 0.3557, 0.0685, 0.0899], ["N", "2i", 0.1765, 0.3, 0.0272], ["Cl", "2i", 0.4705, 0.2214, 0.7612]], "relaxed_in": "r²SCAN+rVV10", "starting_structure": "a measured one from the Crystallography Open Database"}, "ground_state": {"method": "r²SCAN+rVV10", "program": "dft", "energy_above_hull_meV_per_atom": 174, "magnetic_order": "none"}, "notes_on_the_results": {"notes": ["Without the coupling, neither edge is a threefold level that lies clear of the other bands, so no split-off energy is given.", "The remaining notes are on the crystal's structure and ground state.", "Its volume ends 6% smaller than in the measured structure from which it began. The calculation leaves out thermal and zero-point expansion.", "Another structure of this formula, a measured one (COD 1556810) in space group P-1 too, made of separate Cl and C₁₂H₁₄N₂ groups whose atoms are bonded differently, lies 23 meV per atom below the crystal."]}, "run_times": {"this_property": ["r²SCAN single point, 2 runs (30 atoms): 5 s (40 k-points) and 9 s (162 k-points) on 16 vCPUs (AMD EPYC).", "r²SCAN single point with band energies, 2 runs (30 atoms, 40 k-points): 9 s (bands at 38 k-points) and 10 s (bands at 129 k-points) on 16 vCPUs (AMD EPYC).", "r²SCAN+SOC single point with band energies (30 atoms, 40 k-points, with a search for the band edges over many further k-points): 13 s on 16 vCPUs (AMD EPYC).", "Together these used 12 vCPU-minutes."]}}